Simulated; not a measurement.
{"formula": "Y2FeRu3", "space_group": "R-3m", "property": "plasma frequency and Fermi velocity", "method": {"name": "r²SCAN", "program": "The DFT code and BoltzTraP2 26.3.1", "known_error": "In our tests on 28 metals, its plasma frequencies missed the measured ones by 13% in the median and were mostly too high, most of all in the magnets Fe and FeSn, at 1.7 and 2.6 times the measured."}, "notes": ["BoltzTraP2 interpolated the bands from 231 irreducible k-points. The sums over the Fermi surface are at 300 K, without spin–orbit coupling. The plasma frequency is Drude's, unscreened. All electrons are taken to have one mean free path λ, which isn't calculated. Correlations that make electrons heavier are left out.", "These are the figures of the magnetic order that is given, and can change much with that order.", "The remaining notes are on the crystal's structure and ground state.", "r²SCAN can give a metal moments that are too large, or that the real one lacks, and can choose the wrong order."], "structure": {"cell": {"a": 5.368, "c": 12.565}, "sites": [["Y", "6c", 0, 0, 0.3752], ["Fe", "3a", 0, 0, 0], ["Ru", "9d", 0.5, 0, 0.5]], "relaxed_in": "r²SCAN", "starting_structure": "a calculated one from the Alexandria database"}, "values": {"plasma_frequency_eV": 3.65, "rms_fermi_velocity_1e5_m_per_s": 3.46, "resistivity_times_mean_free_path_1e-16_ohm_m2": 14.9, "lowest_plasma_frequency_eV": 3.02, "highest_plasma_frequency_eV": 3.93, "resistivity_times_mean_free_path_along_best_axis_1e-16_ohm_m2": 13.4, "resistivity_times_mean_free_path_along_worst_axis_1e-16_ohm_m2": 19.5, "spin_polarisation_of_current_percent": 5}, "ground_state": {"method": "r²SCAN", "program": "dft", "energy_above_hull_meV_per_atom": 0, "magnetic_order": "ferromagnetic"}, "notes_on_the_results": {"notes": ["The plasma frequency is 3.93 eV in the ab plane and 3.02 along c, with a root mean square of 3.65.", "The resistivity times λ is 13.4 × 10⁻¹⁶ Ω m² in the ab plane and 19.5 along c, with a harmonic mean of 14.9.", "The mean plasma frequency is 2.64 eV for the majority spin and 2.52 eV for the minority spin, which add in squares. In these sums the two spins have 0.23 and 0.51 states per eV and atom, with root-mean-square velocities of 4.53 and 2.87 × 10⁵ m/s. With one relaxation time, the current's spin polarisation is 5%, in favour of the majority spin."]}, "run_times": {"this_property": ["r²SCAN single point with band energies, 3 runs (6 atoms, 1,024 k-points, spin-polarised): from 15 s (bands at 85 k-points) to 21 s (bands at 320 k-points) on 16 vCPUs (AMD EPYC), summing to 52 s.", "BoltzTraP2, band interpolation and Boltzmann transport, 2 runs (6 atoms, 19 bands): 9 s (85 irreducible k-points) and 10 s (231 irreducible k-points) on 4 vCPUs (AMD EPYC).", "Together these used 15 vCPU-minutes."]}}